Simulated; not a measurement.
{"formula": "Rb2CaPaS4", "space_group": "P2/m", "property": "effective masses", "method": {"name": "r²SCAN+rVV10 without spin–orbit coupling or phonons, as the bare bands' conductivity masses, averaged over each edge's carriers at 300 K", "program": "The DFT code and BoltzTraP2 26.3.1", "known_error": "We have no test on magnets or on bands as narrow as its holes', whose masses depend strongly on the functional, and whose real carriers often hop as small polarons."}, "notes": ["A carrier's mass is the harmonic mean over directions.", "The distance to the next band is the least at one k-point, among the states within 0.1 eV of the edge.", "The moments are held in their order, which a real crystal may have lost at 300 K. Another order, even of nearly the same energy, can halve or double a heavy mass.", "Values are capped at 50 mₑ. A heavier mass is only rough, and the interpolation's noise can make it far too light.", "In reality an actinide's 5f bands are much changed by spin–orbit coupling and by correlation, which are left out, so the figures for any edge that is made of them are only a rough guide.", "The remaining notes are on the crystal's structure and ground state.", "Few compounds of Pa have been made, so a missing competing phase is likelier than usual.", "A partly filled 5f shell has several states in r²SCAN, and a calculation can end in one that is up to 0.1 eV per atom above the lowest, with another gap and another ranking of the magnetic orders.", "r²SCAN puts the filled 5f levels of protactinium too high and the empty ones too low, so the real gap may be much wider than r²SCAN's.", "With spin–orbit coupling a gap in r²SCAN+rVV10 is usually too narrow, so it needn't be nearer the real one than the gap without.", "r²SCAN+rVV10 can choose the wrong magnetic order, or give one to a crystal that really has none."], "caution": "Some of these results are doubtful; see the notes after them.", "values": {"electron_mass_mₑ": 2.2, "electron_masses_by_direction_mₑ": {"along [101]": 1.2, "along b": 2.6, "at 5° from [10−1]": 5.4}, "electron_density_of_states_mass_mₑ": 2.0, "effective_density_of_conduction_states_at_300_K_per_cm3": 6.9e+19, "distance_to_the_next_conduction_band_of_its_spin_eV": 0.17, "hole_mass_mₑ": "over 50", "hole_masses_by_direction_mₑ": {"at 4° from the normal to the ab plane": "over 50", "along b": "over 50", "at 4° from a": "over 50"}, "hole_density_of_states_mass_mₑ": 23, "effective_density_of_valence_states_at_300_K_per_cm3": 2.8e+21, "distance_to_the_next_valence_band_of_its_spin_eV": 1.98}, "structure": {"cell": {"a": 7.124, "b": 4.167, "c": 7.953, "beta": 107.51}, "sites": [["Rb", "1a", 0, 0, 0], ["Rb", "1e", 0.5, 0.5, 0], ["Ca", "1f", 0, 0.5, 0.5], ["Pa", "1g", 0.5, 0, 0.5], ["S", "2m", 0.2456, 0, 0.6945], ["S", "2n", 0.2777, 0.5, 0.304]], "relaxed_in": "r²SCAN+rVV10", "starting_structure": "a calculated one from the Alexandria database"}, "ground_state": {"method": "r²SCAN+rVV10", "program": "dft", "energy_above_hull_meV_per_atom": 0, "magnetic_order": "antiferromagnetic"}, "notes_on_the_results": {"notes": ["Holes: 240 mₑ at 4° from the normal to the ab plane, 280 along b and 680 at 4° from a, with a harmonic mean of 320. Their density-of-states mass, with all bands and valleys, is 23.3 mₑ. At the edge's own wavevector, the next band of its spin lies 2.25 eV lower. Among the states within 0.1 eV of the edge, that vertical distance falls to about 1.98 eV.", "The gap of these bands, 0.71 eV, is well under HSE06's, 2.03, so their edges may be other states than the real ones, or have other shapes.", "The magnetic cell is twice as large as the crystal's primitive cell. That folds the bands, so the next band can be the same one, brought from another wavevector.", "The remaining notes are on the crystal's structure and ground state.", "The ground state's moments on protactinium are the spins alone, without the orbital moments that spin–orbit coupling brings. The real moments on protactinium, and their order, may be quite different, or they may vanish."]}, "run_times": {"this_property": ["r²SCAN+rVV10 single point with band energies, 5 runs (16 atoms, 96 k-points, spin-polarised): from 66 s (bands at 42 k-points) to 4.2 min (bands at 320 k-points) on 16 vCPUs (Intel Xeon), summing to 12 min.", "BoltzTraP2, band interpolation and Boltzmann transport (16 atoms, 12 bands, 434 irreducible k-points): 5 s on 4 vCPUs (AMD EPYC).", "Together these used 3.1 vCPU-hours."]}}